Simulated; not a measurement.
{"step": "MoO(C2H5)F3* + H* → MoOF3* + C2H6*", "face": "Mo(110)", "about": "Part of a network of reactions for the thermal atomic layer deposition of Mo on itself. The slab was cut from the crystal at rev-vdW-DF2's lattice (a = 3.149 Å), and is 6.7 Å thick, with its lowest 50% of atoms held. In rev-vdW-DF2's tests of this slab with Cl, CO and an adatom, a finer k-mesh than the energies' moved an energy of adsorption by up to 0.03 eV (1.5%), a wider cell (where the site was the same) by 0.02 eV (0.8%), and more held layers by 0.02 eV (0.9%), where the percentages are of those energies' mean size. ", "method": "Plane-wave PAW DFT in our DFT code. rev-vdW-DF2 made the structures and vibrations, from starts that learned potentials proposed, and r²SCAN+rVV10, optB88-vdW and RPBE are single points on those structures. optB88-vdW is close kin to rev-vdW-DF2, so their agreement shows little, and RPBE has no dispersion, so it binds large fragments too weakly. A star marks what is adsorbed. Each fragment is alone in its cell on a clean face, where a film that grows is crowded and rough. Energies are electronic, with no zero-point energy unless they say so. The slab is Mo64, with its lowest 32 atoms held, in a cell of 1.12 nm² by 25 Å, with a dipole correction. Its k-mesh is 2×2 shifted for structures and 3×3 for energies, which are extrapolated from a Gaussian smearing of 0.2 eV. Each energy had a search for lower electronic states. rev-vdW-DF2's also tested for a magnet, and the other methods have spin only where it found one. Wavenumbers are with the slab held still, so by the reduced mass the stretch of a bond to one of its atoms is too low, by up to about half where that atom is much the lighter. Reactants and products are each at their lowest found, and apart, from runs that aren't among those timed here. Atoms count as bonded within 1.22 times the sum of their covalent radii plus 0.1 Å, and hollows of different stacking aren't told apart.", "search": "The learned potential PET-MAD began 18 scans and 40 guesses with the bonds half made, and refined the lowest, which it also tried at 24 other places. Another learned potential climbed from 32 copies of the lowest tops. DFT tried 4 of the lowest paths, and a lower one may exist. Moves between sites and conformers are taken to be faster than the step. One calculator jumped between all these structures, which is the likely cause of any warning on its trajectory's energy.", "known_errors": ["Against 15 barriers of small molecules on Ru, Rh, Ir and NiAl, derived from measurements (three are those of functionals that match molecular beams, one of them RPBE), the mean absolute error was 0.41 eV (46% of the mean size) in rev-vdW-DF2, 0.50 (55%) in r²SCAN+rVV10, 0.35 (39%) in optB88-vdW and 0.16 (18%) in RPBE. On average rev-vdW-DF2 put the 7 from the gas 0.56 eV (77%) too low, the 5 splittings on the surface 0.29 eV (31%) too low and the 3 recombinations 0.28 eV (22%) too high. In rev-vdW-DF2, 29 differences between them of over 0.2 eV (0.87 on average) were 58% off, and 86% had the right sign. So rev-vdW-DF2 missed our pass mark (0.2 eV and 25%, with differences under 50% off and 85% right in sign). RPBE met it. Trends between faces are barely tested. No measured case had a halogen, a precursor or a large ligand, or was on Mo or a silicide.", "In all 26 whole reactions that were checked against tabulated enthalpies (of metal halides, carbonyls and RuO₄), all four methods put the way from the gaseous precursor to the film too far uphill, by a mean 1.6 to 1.9 eV a molecule (47% to 57% of the mean size). Their spread doesn't show this error, and how it's shared among the steps is unknown.", "A random 162 steps were searched again on PET-MAD alone, about three times as hard and from another seed. In rev-vdW-DF2 its top was over 0.1 eV lower (about 14% of a typical barrier) in 24, and that much higher in 11. Only 10 of the lower ones were converged saddles that lead to the products, and those were at most 0.5 eV lower.", "As a test of the program alone, VASP made r²SCAN+rVV10 single points on the same structures for 1099 steps of smaller fragments without spin. Its barriers differed from our DFT code's by a mean 0.004 eV (0.6% of their mean size), and by at most 0.03."], "outcome": "The top is a saddle that was converged on DFT's forces, with a negative curvature along its mode. DFT relaxations from its two sides gave the structures before and after it. Those could stop at 0.05 eV/Å, so either may be a shelf and no true minimum.", "top_above_the_reactants_eV": {"rev-vdW-DF2": 1.09, "r²SCAN+rVV10": 1.19, "optB88-vdW": 1.08, "RPBE": 0.98, "range": "0.21 eV, 19% of their mean size (0.11 eV without RPBE)"}, "reaction_energy_eV": {"rev-vdW-DF2": 0.12, "r²SCAN+rVV10": 0.29, "optB88-vdW": 0.04, "RPBE": -0.48, "range": "0.77 eV, 331% of their mean size (0.25 eV without RPBE)", "signs": "differ, but only by RPBE's"}, "rates": {"about": "By transition-state theory, at kT/h over the highest in free energy of the top and the two sides, with no tunnelling, diffusion or count of equivalent paths. Where two fragments meet, a constant is per site, and is to be multiplied by both coverages. The adsorbate's atoms vibrate harmonically on a rigid slab, with imaginary modes and those under 50 cm⁻¹ raised to that, which understates the entropy of what is loosely bound.", "°C": [200, 300, 400], "forward": {"rev-vdW-DF2_zero_point_change_to_the_top_eV": 0.01, "rev-vdW-DF2_prefactor_over_the_top_at_300_°C_per_s": "3.3e+13", "log10_rate_constant_per_s": {"rev-vdW-DF2": [1.7, 3.8, 5.3], "r²SCAN+rVV10": [0.6, 2.9, 4.5], "optB88-vdW": [1.8, 3.9, 5.4], "RPBE": [2.9, 4.8, 6.1], "range": [2.3, 1.9, 1.6], "range_without_RPBE": [1.2, 1.0, 0.9]}}, "backward": {"rev-vdW-DF2_zero_point_change_to_the_top_eV": -0.11, "rev-vdW-DF2_prefactor_over_the_top_at_300_°C_per_s": "7.8e+10", "log10_rate_constant_per_s": {"rev-vdW-DF2": [1.8, 3.3, 4.5], "r²SCAN+rVV10": [2.5, 3.9, 5.0], "optB88-vdW": [1.0, 2.7, 3.9], "RPBE": [-3.4, -0.9, 0.8], "range": [5.9, 4.8, 4.2], "range_without_RPBE": [1.5, 1.2, 1.1]}}}, "in_rev-vdW-DF2": {"apart": {"MoO(C2H5)F3*": "Mo to 4 Mo; C to 1 Mo; H to 1 Mo; F to 1 Mo (×2); O to 3 Mo", "H*": "H to 3 Mo", "MoOF3*": "Mo to 4 Mo; F to 1 Mo (×2); O to 1 Mo", "C2H6*": "no bond to the slab"}, "along_the_path": {"before": {"eV_against_the_top_on_the_structures_mesh": -0.57, "parting_Mo1–C2_Å": 2.14, "forming_C2–H13_Å": 2.79, "bonded": "Mo to 4 Mo; F to 1 Mo (×3); O to 3 Mo; H to 3 Mo"}, "top": {"eV_against_the_top_on_the_structures_mesh": 0.0, "parting_Mo1–C2_Å": 2.3, "forming_C2–H13_Å": 1.54, "bonded": "Mo to 4 Mo; F to 1 Mo (×2); O to 3 Mo; H to 1 Mo"}, "after": {"eV_against_the_top_on_the_structures_mesh": -0.67, "parting_Mo1–C2_Å": 3.86, "forming_C2–H13_Å": 1.1, "bonded": "Mo to 4 Mo; F to 1 Mo (×2); O to 3 Mo"}}, "at_the_top": {"bonds_to_the_slab_Å": {"Mo1–Mo(s)": [2.58, 2.81, 3.0, 3.12], "F10–Mo(s)": [2.11], "F11–Mo(s)": [2.19], "O12–Mo(s)": [2.11, 2.12, 2.13], "H13–Mo(s)": [2.03]}, "own_bonds_Å": {"Mo1–C2": 2.3, "C2–C5": 1.52, "Mo1–F9": 1.92, "Mo1–F10": 2.06, "Mo1–F11": 2.03, "Mo1–O12": 2.13, "Mo1–H13": 1.85}, "bader_charge_e": -1.72, "bader_charges_e": {"Mo1": 1.57, "C2": -0.2, "C5": 0.03, "F9": -0.63, "F10": -0.68, "F11": -0.68, "O12": -1.09}, "work_function_eV": {"clean": 4.84, "with_it": 4.75}, "d_band_centre_of_the_bonded_atoms_when_clean_eV": -0.21, "largest_move_of_a_slab_atom_Å": 0.12, "wavenumbers_cm-1": "793i 61 70 81 88 115 145 168 186 208 235 239 258 291 321 368 382 405 424 451 460 569 703 884 918 991 1060 1142 1197 1352 1379 1413 1427 1482 2834 2886 2963 2993 3023", "structure_Å": "Mo1 0.00 0.00 2.16; C2 -1.52 -1.22 3.38; H3 -1.29 -2.29 3.27; H4 -0.94 -0.82 4.24; C5 -3.00 -0.94 3.55; H6 -3.59 -1.34 2.71; H7 -3.20 0.14 3.63; H8 -3.38 -1.43 4.46; F9 1.42 -0.55 3.32; F10 1.12 1.73 2.21; F11 -1.46 1.41 2.28; O12 0.45 -1.92 1.35; H13 -1.58 -0.91 1.88; Mo(s) -0.90 -1.03 -0.03; Mo(s) -1.74 1.58 0.11; Mo(s) 1.93 -1.06 0.12; Mo(s) 1.07 1.58 0.10; Mo(s) 0.15 -3.59 0.09"}}, "run_times": ["a search for a fragment's poses with the learned potential PET-MAD (76 atoms): 891 s on 16 vCPUs (Intel Xeon).", "a search for a step's saddles with the learned potential PET-MAD (77 atoms): 1,292 s on 16 vCPUs (AMD EPYC).", "rev-vdW-DF2 search for a saddle and its ends in our DFT code, with the learned potential PET-MAD choosing the steps, 2 runs (77 atoms): 738 to 2,695 s each on 16 vCPUs (AMD EPYC, Intel Xeon).", "rev-vdW-DF2 relaxation of a slab in our DFT code (64 atoms): 29 s on 16 vCPUs (AMD EPYC).", "rev-vdW-DF2 single point on a slab in our DFT code, with a search for lower electronic states, 3 runs (64 to 77 atoms): 20 to 652 s each on 16 vCPUs (AMD EPYC, Intel Xeon).", "r²SCAN+rVV10 single point on a slab in our DFT code, with a search for lower electronic states, 2 runs (64 to 77 atoms): 166 to 173 s each on 16 vCPUs (AMD EPYC).", "optB88-vdW single point on a slab in our DFT code, with a search for lower electronic states, 2 runs (64 to 77 atoms): 41 to 95 s each on 16 vCPUs (AMD EPYC, Intel Xeon).", "RPBE single point on a slab in our DFT code, with a search for lower electronic states, 2 runs (64 to 77 atoms): 45 to 57 s each on 16 vCPUs (AMD EPYC).", "searches for saddles and their ends with a learned potential, and not DFT (77 atoms): 32 s on one shared H100.", "rev-vdW-DF2 force constants of an adsorbate by finite differences in our DFT code, 3 runs (77 atoms): 363 to 703 s each on 16 vCPUs (AMD EPYC, Intel Xeon)."]}